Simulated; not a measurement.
{"formula": "LiTl2SnI5", "space_group": "Cmc2_1", "property": "Bader charges", "method": {"name": "r²SCAN+rVV10, with Bader's analysis of the density", "program": "our DFT code", "known_error": "In our tests on over 100 crystals, our DFT code's and VASP's mean charges of an element differed by 0.01 e in the median, and by about 0.3 e at most, in perchlorates, where our DFT code's match a calculation with all the electrons."}, "notes": ["Sites are numbered by element in the order of the structure's list, and are given only where an element's atoms differ by 0.05 e or more.", "A Bader charge is not an oxidation state: in a salt it's usually smaller, and in an alloy it also counts how the atoms share the space.", "Our own script averages the atoms' charges, and gives any maximum of the density on a bond between two like atoms of a non-metal or metalloid to those atoms.", "The values leave out spin–orbit coupling.", "The remaining notes are on the crystal's structure and ground state.", "Without spin–orbit coupling, the gap in r²SCAN+rVV10 of a halide of Tl or Pb is typically about 10% too narrow.", "With spin–orbit coupling a gap in r²SCAN+rVV10 is usually too narrow, so it needn't be nearer the real one than the gap without."], "caution": "The crystal's structure or ground state is in some doubt; see the notes after the results.", "structure": {"cell": {"a": 4.618, "b": 20.009, "c": 14.44}, "sites": [["Li", "4a", 0, 0.0537, 0], ["Tl", "4a", 0, 0.3745, 0.1085], ["Tl", "4a", 0, 0.3942, 0.7473], ["Sn", "4a", 0, 0.297, 0.4108], ["I", "4a", 0, 0.0072, 0.6647], ["I", "4a", 0, 0.1416, 0.4246], ["I", "4a", 0, 0.1895, 0.0658], ["I", "4a", 0, 0.2103, 0.7619], ["I", "4a", 0, 0.458, 0.4008]], "relaxed_in": "r²SCAN+rVV10", "starting_structure": "a calculated one from the Alexandria database"}, "values": {"mean_charges_e": {"Li": 0.89, "Tl": 0.62, "Sn": 0.98, "I": -0.62}, "charges_of_unlike_sites_e": {"I1": -0.66, "I2": -0.56, "I3": -0.61, "I4": -0.53, "I5": -0.73}, "mean_basin_volumes_Å3": {"Li": 4.0, "Tl": 32.5, "Sn": 25.2, "I": 47.9}}, "ground_state": {"method": "r²SCAN+rVV10", "program": "our DFT code", "energy_above_hull_meV_per_atom": 2, "magnetic_order": "none"}, "notes_on_the_results": {"notes": ["The remaining notes are on the crystal's structure and ground state.", "The crystal's relaxation moved far from the starting structure."]}, "run_times": {"this_property": ["Our DFT code, r²SCAN+rVV10 single point with Bader charges (18 atoms, 81 k-points): 33 s on 16 vCPUs (Intel Xeon)."]}}